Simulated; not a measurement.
{"formula": "CsBe2AcF8", "space_group": "R-3", "property": "electric field gradients and quadrupole couplings", "method": {"name": "r²SCAN", "program": "dft", "known_error": "In our tests on 74 crystals, 83 quadrupole couplings of various elements lay typically 10% from the measured ones, and within 25% four times in five, though small ones can be far off."}, "notes": ["The gradients are for atoms at rest. Vzz is the tensor's principal value of largest size. A coupling is the size of eQVzz/h, for the isotope's tabulated quadrupole moment Q (Stone, IAEA, INDC(NDS)-0833, 2021). A site's number counts its element's sites in the structure's order.", "We haven't compared a gradient at Ac with measurement, so the known error doesn't cover it.", "The values leave out spin–orbit coupling.", "The remaining notes are on the crystal's structure and ground state.", "The gap of a halide in r²SCAN is typically 25 to 35% too narrow, by our tests."], "values": {"sites": {"Cs": {"Vzz_1e21_V_per_m2": 7.92, "asymmetry": 0.0, "isotope": "133Cs", "quadrupole_coupling_size_MHz": 0.657, "highest_NQR_line_MHz": 0.141}, "Be": {"Vzz_1e21_V_per_m2": -0.41, "asymmetry": 0.0, "Vzz_axis": "along c (towards a neighbouring F)", "isotope": "9Be", "quadrupole_coupling_size_MHz": 0.52, "highest_NQR_line_MHz": 0.26}, "Ac": {"Vzz_1e21_V_per_m2": -1.18, "asymmetry": 0.0}, "F1": {"Vzz_1e21_V_per_m2": 5.3, "asymmetry": 0.0}, "F2": {"Vzz_1e21_V_per_m2": 5.14, "asymmetry": 0.2}}}, "structure": {"cell": {"a": 5.167, "c": 26.014}, "sites": [["Cs", "3a", 0, 0, 0], ["Be", "6c", 0, 0, 0.2454], ["Ac", "3b", 0, 0, 0.5], ["F", "6c", 0, 0, 0.3023], ["F", "18f", 0.0309, 0.2942, 0.7786]], "relaxed_in": "r²SCAN", "starting_structure": "a calculated one from the Alexandria database"}, "ground_state": {"method": "r²SCAN", "program": "dft", "energy_above_hull_meV_per_atom": 74, "magnetic_order": "none"}, "run_times": {"this_property": ["r²SCAN single point with electric field gradients (12 atoms, 196 k-points): 20 s on 4 vCPUs (Intel Xeon)."]}}